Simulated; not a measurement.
{"formula": "ScPtGe", "space_group": "P6_3mc", "property": "plasma frequency and Fermi velocity", "method": {"name": "r²SCAN", "program": "The DFT code and BoltzTraP2 26.3.1", "known_error": "In our tests on 28 metals, its plasma frequencies missed the measured ones by 13% in the median and were mostly too high, most of all in the magnets Fe and FeSn, at 1.7 and 2.6 times the measured."}, "notes": ["BoltzTraP2 interpolated the bands from 1056 irreducible k-points. The sums over the Fermi surface are at 300 K, without spin–orbit coupling. The plasma frequency is Drude's, unscreened. All electrons are taken to have one mean free path λ, which isn't calculated. Correlations that make electrons heavier are left out."], "caution": "The crystal's structure or ground state is in some doubt; see the notes after the results.", "structure": {"cell": {"a": 4.266, "c": 6.655}, "sites": [["Sc", "2a", 0, 0, 0], ["Pt", "2b", "1/3", "2/3", 0.1992], ["Ge", "2b", "1/3", "2/3", 0.7874]], "relaxed_in": "r²SCAN", "starting_structure": "a calculated one from the Open Quantum Materials Database"}, "values": {"plasma_frequency_eV": 4.84, "rms_fermi_velocity_1e5_m_per_s": 5.55, "resistivity_times_mean_free_path_1e-16_ohm_m2": 12.9, "lowest_plasma_frequency_eV": 4.79, "highest_plasma_frequency_eV": 4.87, "resistivity_times_mean_free_path_along_best_axis_1e-16_ohm_m2": 12.4, "resistivity_times_mean_free_path_along_worst_axis_1e-16_ohm_m2": 13.8}, "ground_state": {"method": "r²SCAN", "program": "dft", "energy_above_hull_meV_per_atom": 38, "magnetic_order": "none"}, "notes_on_the_results": {"notes": ["The plasma frequency is 4.87 eV in the ab plane and 4.79 along c, with a root mean square of 4.84. On their own k-mesh, these sums have 0.51 states per eV and atom at the Fermi level.", "The resistivity times λ is 12.4 × 10⁻¹⁶ Ω m² in the ab plane and 13.8 along c, with a harmonic mean of 12.9.", "The remaining notes are on the crystal's structure and ground state.", "The crystal lies 38 meV per atom above another structure of this formula, one from the Materials Project in space group Pnma."]}, "run_times": {"this_property": ["r²SCAN single point with band energies, 5 runs (6 atoms, 486 k-points): from 17 s (bands at 64 k-points) to 77 s (bands at 320 k-points) on 4 vCPUs (Intel Xeon), summing to 3.5 min.", "r²SCAN single point with band energies, 2 runs (6 atoms, 486 k-points): 12 s (bands at 416 k-points) and 23 s (bands at 1,056 k-points) on 16 vCPUs (Intel Xeon).", "BoltzTraP2, band interpolation and Boltzmann transport, 4 runs (6 atoms): from 9 s (5 bands, 64 irreducible k-points) to 27 s (6 bands, 1,056 irreducible k-points) on 4 vCPUs, summing to 69 s.", "Together these used 28 vCPU-minutes."]}}